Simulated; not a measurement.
{"formula": "Li6FeBr8", "space_group": "I4/mmm", "property": "orbital make-up of the electronic states", "method": {"name": "r²SCAN+U (U = 2.5 eV on Fe), with Löwdin's projections of the states", "program": "our DFT code", "known_error": "In our tests on eleven compounds of Cr to Ni, VASP's U, which acts on other orbitals than our DFT code's, gave the d states 1 to 9 points more of the valence edge, in one made the lowest empty state another band's, and moved the d states' centre up by up to 0.4 eV and the anion's p down by up to 0.6 in the five where those were compared, while another choice of orbitals often changes a share by 10 to 60% of itself."}, "notes": ["Our DFT code projects the states on free atoms' orbitals, made orthogonal by Löwdin's method, and our own script averages over energy, so counts and shares are approximate.", "A shell's centre is the mean energy of the middle 80% of its filled states, over all its element's atoms, and its marks are the means around their 10% and 90% points. Its count includes its share of the bonds, so a formally empty shell has one too.", "Energies are from the valence-band top, and states are counted down to −12 eV, or −17 for Br 4p. A shell may have gaps between its marks, so its centre is a mean and needn't be a level. Weight in a distant band can pull a mark far out, and the centre too.", "The U lowers the filled states of the shell that it acts on and raises the empty ones, so these figures depend on its size.", "The shares of the highest filled and the lowest empty state are means over any states that are degenerate with them. Those within 0.3 eV can differ, since a flatter band nearby can outweigh that state.", "The rest of the states lies in shells that aren't named, such as most elements' outer s, or in no orbital, as between the atoms. Most metals' empty p shells aren't projected on, so their neighbours' counts and shares take in part of that weight.", "These states are calculated without spin–orbit coupling, which would split Br 4p.", "The remaining notes are on the crystal's structure and ground state.", "In our tests on five chlorides and bromides, the gap in r²SCAN with a U was up to 1.5 eV too narrow.", "r²SCAN+U can choose the wrong magnetic order, or give one to a crystal that really has none.", "With a U, an order of the d orbitals can distort a crystal far more than it really does."], "caution": "The crystal's structure or ground state is in some doubt; see the notes after the results.", "values": {"filled_shells": {"Fe 3d": {"electrons_per_atom": 6.2, "centre_eV": -3.4, "lower_mark_eV": -4.8, "upper_mark_eV": -0.1}, "Br 4p": {"electrons_per_atom": 5.7, "centre_eV": -1.88, "lower_mark_eV": -3.3, "upper_mark_eV": -0.8}}, "shares_within_0.3_eV_of_the_valence_band_top_percent": {"Fe 3d": 50, "Br 4p": 49, "the rest": 1}, "shares_within_0.3_eV_of_the_conduction_band_bottom_percent": {"Fe 3d": 93, "Br 4p": 4, "the rest": 3}, "shares_of_the_highest_filled_state_percent": {"Fe 3d": 78, "Br 4p": 21, "the rest": 1}, "shares_of_the_lowest_empty_state_percent": {"Fe 3d": 92, "Br 4p": 5, "the rest": 3}}, "structure": {"cell": {"a": 7.739, "c": 10.989}, "sites": [["Li", "4c", 0, 0.5, 0], ["Li", "8f", 0.25, 0.25, 0.25], ["Fe", "2a", 0, 0, 0], ["Br", "4d", 0, 0.5, 0.25], ["Br", "4e", 0, 0, 0.243], ["Br", "8h", 0.2417, 0.2417, 0]], "relaxed_in": "r²SCAN+U (U = 2.5 eV on Fe)", "starting_structure": "a calculated one, made by putting other elements into a structure from the Materials Project or the Crystallography Open Database and relaxing it with the learned potential PET-OMat"}, "ground_state": {"method": "r²SCAN+U", "program": "our DFT code", "energy_above_hull_meV_per_atom": 5, "magnetic_order": "antiferromagnetic"}, "notes_on_the_results": {"notes": ["The remaining notes are on the crystal's structure and ground state.", "The crystal's structure is within 0.1 Å of space group Fm-3m.", "The crystal's relaxation began in space group Fm-3m with 15 atoms in the primitive cell, and didn't keep that symmetry.", "The spins lie 7.7 Å or more apart and hardly couple, so they would be paramagnetic at all but the lowest temperatures.", "The electrons with a U may settle in several states, and this is the lowest that a search found in this cell."]}, "run_times": {"this_property": ["Our DFT code, r²SCAN+U single point with density of states (30 atoms, 48 k-points, 245-point k-mesh for the density of states, spin-polarised): 1.7 min on 16 vCPUs (Intel Xeon)."]}}